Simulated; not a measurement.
{"formula": "YScB12", "space_group": "P4/mmm", "property": "plasma frequency and Fermi velocity", "method": {"name": "r²SCAN", "program": "The DFT code and BoltzTraP2 26.3.1", "known_error": "In our tests on 28 metals, its plasma frequencies missed the measured ones by 13% in the median and were mostly too high, most of all in the magnets Fe and FeSn, at 1.7 and 2.6 times the measured."}, "notes": ["BoltzTraP2 interpolated the bands from 160 irreducible k-points. The sums over the Fermi surface are at 300 K, without spin–orbit coupling. The plasma frequency is Drude's, unscreened. All electrons are taken to have one mean free path λ, which isn't calculated. Correlations that make electrons heavier are left out."], "structure": {"cell": {"a": 4.076, "c": 8.146}, "sites": [["Y", "1a", 0, 0, 0], ["Sc", "1b", 0, 0, 0.5], ["B", "2h", 0.5, 0.5, 0.1], ["B", "2h", 0.5, 0.5, 0.401], ["B", "8t", 0.1989, 0.5, 0.2512]], "relaxed_in": "r²SCAN", "starting_structure": "a calculated one from the Alexandria database"}, "values": {"plasma_frequency_eV": 4.62, "rms_fermi_velocity_1e5_m_per_s": 7.29, "resistivity_times_mean_free_path_1e-16_ohm_m2": 17.6, "lowest_plasma_frequency_eV": 4.34, "highest_plasma_frequency_eV": 4.75, "resistivity_times_mean_free_path_along_best_axis_1e-16_ohm_m2": 16.5, "resistivity_times_mean_free_path_along_worst_axis_1e-16_ohm_m2": 20.4}, "ground_state": {"method": "r²SCAN", "program": "dft", "energy_above_hull_meV_per_atom": 82, "magnetic_order": "none"}, "notes_on_the_results": {"notes": ["The plasma frequency is 4.75 eV in the ab plane and 4.34 along c, with a root mean square of 4.62. On their own k-mesh, these sums have 0.15 states per eV and atom at the Fermi level.", "The resistivity times λ is 16.5 × 10⁻¹⁶ Ω m² in the ab plane and 20.4 along c, with a harmonic mean of 17.6."]}, "run_times": {"this_property": ["r²SCAN single point with band energies (14 atoms, 384 k-points, bands at 65 k-points): 10 s on 4 vCPUs (AMD EPYC).", "r²SCAN single point with band energies, 2 runs (14 atoms, 384 k-points): 10 s (bands at 320 k-points) and 12 s (bands at 160 k-points) on 16 vCPUs (Intel Xeon).", "BoltzTraP2, band interpolation and Boltzmann transport, 2 runs (14 atoms, 4 bands): 5 s (160 irreducible k-points) and 7 s (65 irreducible k-points) on 4 vCPUs (AMD EPYC).", "Together these used 7.3 vCPU-minutes."]}}